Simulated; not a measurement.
{"formula": "Zr3Ni4As4", "space_group": "I-42m", "property": "spin–orbit splittings at the band edges", "method": {"name": "r²SCAN with spin–orbit coupling", "program": "dft", "known_error": "In our tests on 11 semiconductors with no atom heavier than tellurium, r²SCAN's split-off energies were typically 5% under the measured ones (in Carrier and Wei, arXiv:cond-mat/0403409), while its gaps are usually too narrow, and its spin splittings have had only one test against measurement (Sakano et al., arXiv:1205.3005)."}, "notes": ["The bands, and so the gap, were made self-consistent with spin–orbit coupling, with no atom moved.", "Coordinates of k are in the reciprocal axes of the conventional cell."], "caution": "The crystal's structure or ground state is in some doubt; see the notes after the results.", "values": {"r²SCAN_gap_without_the_coupling_eV": 0.68, "r²SCAN_gap_with_the_coupling_eV": 0.65, "valence_top_at": "Γ", "conduction_bottom_at": "zone-boundary point k = (0, 0, 1)", "valence_split_off_energy_eV": 0.084, "valence_spin_splitting_meV": 0, "valence_spin_splitting_coefficient_α_eV_Å": 0.07, "conduction_spin_splitting_meV": 0, "conduction_spin_splitting_coefficient_α_eV_Å": 0.09}, "structure": {"cell": {"a": 5.784, "c": 11.452}, "sites": [["Zr", "2a", 0, 0, 0], ["Zr", "4d", 0, 0.5, 0.25], ["Ni", "8i", 0.2493, 0.2493, 0.3751], ["As", "4c", 0, 0.5, 0], ["As", "4e", 0, 0, 0.2567]], "relaxed_in": "r²SCAN", "starting_structure": "a calculated one from the Open Quantum Materials Database"}, "ground_state": {"method": "r²SCAN", "program": "dft", "energy_above_hull_meV_per_atom": 73, "magnetic_order": "none"}, "notes_on_the_results": {"notes": ["Without the coupling, the valence edge at Γ has three levels within 3.3 meV. With it, the second pair of levels there lies 5.3 meV lower than the first, and the third 86 meV lower. That fits one threefold level which the crystal field has split, with a split-off energy of 84 meV, though the levels' orbitals weren't examined.", "Without the coupling, the conduction edge at the zone-boundary point k = (0, 0, 1) has three levels within 130 meV. With it, the second pair of levels there lies 112 meV higher than the first, and the third 147 meV higher. The closest fit to one threefold level has a split-off energy of 45 meV. That doesn't count as a value, since unrelated levels can fit so small an energy by chance.", "Spins at the valence edge: the band's two branches lie within 1 meV of each other. Near Γ they part by 2αk, with a linear coefficient α of 0.07 eV Å across [0 0 1] and next to nothing along it. The spins turn the opposite way to k as k goes round the point, in Dresselhaus's pattern. Their component along any one axis makes up at most 50% of their squared length, with each direction of k weighted by its splitting squared. Rashba's pattern makes up 0% of the spins' squared length, with the same weights.", "Spins at the conduction edge: the band's two branches lie within 1 meV of each other. Near the zone-boundary point k = (0, 0, 1) they part by 2αk, with a linear coefficient α of 0.09 eV Å across [0 0 1] and next to nothing along it. The spins turn the opposite way to k as k goes round the point, in Dresselhaus's pattern. Their component along any one axis makes up at most 50% of their squared length, with each direction of k weighted by its splitting squared. Rashba's pattern makes up 0% of the spins' squared length, with the same weights.", "The remaining notes are on the crystal's structure and ground state.", "Another structure of this formula, one from OQMD in space group Pm, lies 33 meV per atom below the crystal.", "At its size, the gap in r²SCAN is typically 20 to 40% too narrow, by our tests, and can be under half the real one."]}, "run_times": {"this_property": ["r²SCAN+SOC single point with band energies (11 atoms, 75 k-points, with a search for the band edges over many further k-points): 36 s on 16 vCPUs (AMD EPYC)."]}}